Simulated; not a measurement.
{"formula": "C8H10O3", "space_group": "P2_1", "property": "relaxed structure and formation energy", "method": {"name": "r²SCAN+rVV10", "program": "dft", "known_error": "On molecular and organic crystals with hydrogen in our tests, none with a Hubbard U, it put 14 formation energies 0.1 eV per atom below their measured enthalpies, and made volumes 5% too small, on average. Its competing phases and elements may have used any of our builds. Put on one zero, their energies agreed within 0.13 meV per atom in nine of ten, but about one magnetic run in fifty ended in another state."}, "notes": ["The hull is built from a list of measured and predicted phases of these elements, in the same method. Most of those were relaxed by a learned potential and then loosely by DFT, which in a few left the potential's cell as it was.", "The formation energy leaves out zero-point energy, which matters with so much hydrogen.", "The cohesive energy is relative to free atoms, and not to free molecules.", "An organic compound can lie far above the hull and still keep, since its bonds change only over high barriers.", "The groups are judged by their atoms' distances, and leave out bonds to metals.", "A label such as C1 counts that element's sites, in the structure's order.", "The formation energy is relative to graphite, H₂ molecules and O₂ molecules.", "Our list of phases has no other structure of this formula, so none was compared.", "In a crystal of molecules, the gap in r²SCAN+rVV10 was typically 35 to 45% narrower than by G₀W₀ in our tests."], "structure": {"cell": {"a": 4.455, "b": 6.734, "c": 11.897, "beta": 89.07}, "sites": [["C", "2a", 0.016, 0, 0.2824], ["C", "2a", 0.1118, 0.0288, 0.3896], ["C", "2a", 0.152, 0.8115, 0.2323], ["C", "2a", 0.1761, 0.6362, 0.7743], ["C", "2a", 0.2365, 0.635, 0.8848], ["C", "2a", 0.2644, 0.7019, 0.3367], ["C", "2a", 0.2899, 0.8644, 0.4251], ["C", "2a", 0.4249, 0.7871, 0.9393], ["H", "2a", 0.068, 0.1595, 0.4398], ["H", "2a", 0.0826, 0.6022, 0.3653], ["H", "2a", 0.1397, 0.5205, 0.9385], ["H", "2a", 0.2011, 0.1511, 0.7895], ["H", "2a", 0.2749, 0.7524, 0.7222], ["H", "2a", 0.282, 0.8801, 0.9936], ["H", "2a", 0.3483, 0.8537, 0.1809], ["H", "2a", 0.4096, 0.2199, 0.0053], ["H", "2a", 0.4422, 0.0071, 0.6152], ["H", "2a", 0.4603, 0.3824, 0.1219], ["O", "2a", 0.0352, 0.1985, 0.8373], ["O", "2a", 0.4366, 0.8443, 0.5117], ["O", "2a", 0.4701, 0.0938, 0.682]], "relaxed_in": "r²SCAN+rVV10", "before_relaxation": {"source": "a measured one from the Crystallography Open Database", "space_group": "P2_1", "cell": {"a": 4.538, "b": 6.907, "c": 12.301, "beta": 90.37}, "sites": [["C", "2a", 0.0184, 0, 0.2847], ["C", "2a", 0.1109, 0.028, 0.3884], ["C", "2a", 0.1469, 0.8136, 0.2377], ["C", "2a", 0.168, 0.6352, 0.774], ["C", "2a", 0.2295, 0.629, 0.8798], ["C", "2a", 0.2578, 0.707, 0.3396], ["C", "2a", 0.2852, 0.8661, 0.4249], ["C", "2a", 0.4136, 0.7778, 0.9369], ["H", "2a", 0.067, 0.1389, 0.431], ["H", "2a", 0.1014, 0.6144, 0.3633], ["H", "2a", 0.1527, 0.5247, 0.9213], ["H", "2a", 0.184, 0.1768, 0.7932], ["H", "2a", 0.2538, 0.7374, 0.7332], ["H", "2a", 0.2898, 0.8522, 0.9868], ["H", "2a", 0.3226, 0.8495, 0.1933], ["H", "2a", 0.4289, 0.2134, 0.0219], ["H", "2a", 0.434, 0.0298, 0.618], ["H", "2a", 0.4996, 0.3653, 0.1168], ["O", "2a", 0.0447, 0.2037, 0.829], ["O", "2a", 0.4299, 0.8488, 0.5095], ["O", "2a", 0.4795, 0.1019, 0.6771]]}}, "values": {"formation_energy_eV_per_atom": -0.298, "energy_above_hull_meV_per_atom": 221, "cohesive_energy_eV_per_atom": 4.75, "band_gap_eV": 2.47, "gap_is_direct": false, "least_direct_gap_eV": 2.58, "density_g_per_cm3": 1.43, "volume_Å3_per_atom": 8.5, "magnetic_order": "none", "covalent_groups_of_non_metals_per_formula_unit": {"C8H10O3": 1}, "dimensions_of_bonding": 0, "is_polar": true, "nearest_neighbours_Å": {"H–O": 0.98, "C–H": 1.08, "C–O": 1.24, "C–C": 1.35}, "neighbours": {"C1": "3 C (1 at 1.36, 1 at 1.43 and 1 at 1.52 Å)", "C2, C4 and C5": "1 H at 1.08 to 1.09 Å and 2 C at 1.35 to 1.48 Å (C–C–C 110 to 126°)", "C3 and C6": "1 H at 1.10 Å, 1 O at 1.40 to 1.41 Å and 2 C at 1.52 to 1.54 Å", "C7": "1 O at 1.24 Å and 2 C at 1.43 and 1.52 Å", "C8": "3 H (2 at 1.09 and 1 at 1.10 Å) and 1 C at 1.48 Å", "H1, H2, H3, H5, H6, H7, H8 and H10": "1 C at 1.08 to 1.10 Å", "H4": "1 O at 0.98 Å, facing 1 O at 1.78 Å (O–H···O 169°)", "H9": "1 O at 0.99 Å, facing 1 O at 1.65 Å (O–H···O 172°)", "O1 and O3": "1 H at 0.98 to 0.99 Å and 1 C at 1.40 to 1.41 Å", "O2": "1 C at 1.24 Å"}, "lowest_mixture_of_other_formulas": [{"formula": "H2O", "space_group": "R-3", "share_of_atoms": 0.429, "formation_energy_eV_per_atom": -1.067, "structure_is_from": "the Materials Project"}, {"formula": "C", "share_of_atoms": 0.333}, {"formula": "CH4", "space_group": "I-43m", "share_of_atoms": 0.238, "formation_energy_eV_per_atom": -0.258, "structure_is_from": "the Materials Project"}], "energy_above_that_mixture_meV_per_atom": 221}, "measured": ["Measured at 200 K: a = 4.538 Å, b = 6.907 Å, c = 12.301 Å and β = 90.37° (Harper et al., Acta Crystallographica C, 2000; COD 2011630). The relaxed volume is 7.4% smaller. In the measured cell, the relaxed fractional coordinates put every atom but H within 0.12 Å of its measured place, and every H within 0.23 Å. A measured place of H is often rough, above all where it was found with X-rays, which hardly see H and put it too near the atom that it is bonded to.", "Measured: volume 9.18 Å³/atom (200 K, diffraction)."], "notes_on_the_results": {"notes": ["DFT reaches this structure both by itself and after a learned potential has taken the relaxation's first steps. No distortion of lower symmetry was looked for, except any that an order of spins or orbitals brings, so the crystal may be unstable against one.", "Its volume ends 7% smaller than in the measured structure from which it began. The calculation leaves out thermal and zero-point expansion.", "The strongest bonds, judged by their lengths, form separate C₈H₁₀O₃ groups, and the shortest contact between those is H–O at 1.65 Å. Between atoms other than H it is O–O at 2.64 Å.", "No moments survive from a start with parallel spins.", "The band gap is indirect, from the zone-boundary point k = (0.5, 0, 0.5) to Γ. The least direct gap lies at Γ. Here k is in the reciprocal axes of the conventional cell."]}, "run_times": {"relaxation_and_ground_state": ["The learned potential PET-MAD, first guess at the structure, which DFT may not use (42 atoms): 31 s on 4 vCPUs (AMD EPYC).", "r²SCAN+rVV10 single point, 2 runs (42 atoms, spin-polarised): 11 s (24 k-points) and 14 s (30 k-points) on 16 vCPUs (AMD EPYC).", "r²SCAN+rVV10 relaxation, 4 runs (42 atoms): from 10 s (24 k-points, 8 steps) to 20 s (20 k-points, 11 steps) on 16 vCPUs (AMD EPYC), summing to 65 s.", "r²SCAN+rVV10 single point with band energies, 3 runs (42 atoms, 30 k-points): from 8 s (bands at 10 k-points) to 17 s (bands at 85 k-points) on 16 vCPUs (AMD EPYC), summing to 34 s.", "Together these used 35 vCPU-minutes."]}}